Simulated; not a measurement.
{"material": "amorphous Mg₀.₇B₀.₃O₁.₁₅ on monolayer WS₂", "family": "amorphous insulators on monolayer channels", "design": {"channel": "WS2", "host": "Mg", "guest": "B", "share": 0.3, "nitrogen": 0}, "what": "one periodic stack of amorphous Mg₀.₇B₀.₃O₁.₁₅ and monolayer WS₂, with two interfaces", "formula": "Mg47W12B20H8O81S24", "method": "A stack is periodic, with one perfect trigonal prismatic sheet of 12 formula units between the two faces of a film of the insulator. The film was melted and quenched alone by the learned potential PET-MAD, with every mass set to 25 u, and four hydrogens on each face, which extra anions balance (two H₂O in an oxide). Restraints kept it within 21 Å, the anions apart, and each hydrogen on an anion near its face. That potential, with D3's dispersion, laid the sheet on the film and set the stack's height. Then r²SCAN+rVV10 relaxed its atoms for up to about eight steps at Γ, and r²SCAN at one other k-point lined up the sheet and the film's middle by the potentials at their atoms. The insulator's edges are medians over 6 cells of the glass alone, which PET-MAD quenched and r²SCAN relaxed. They are from PBE0 with 1/ε∞ of exact exchange, in one snapshot of PET-MAD's zero-point and 300 K vibrations. The sheet is cut from the 2H crystal, as r²SCAN+rVV10 relaxes that. Its edges are the free sheet's in HSE06, each moved as spin–orbit coupling moves r²SCAN's. The code is our DFT code, but for the crystal, the spin–orbit shifts and the glass's ε∞, which are VASP's.", "check_against_measurements": {"summary": "This method failed its check, against 20 barriers for holes by photoemission on MoS₂ and WS₂ of one or more layers. A change of insulator was 1.31 eV off (root mean square), where 0.5 was allowed and predicting no change gives 1.28. The values were 1.0 eV off, and the worst, one each of TiO₂ and ZnO, 2.5 eV. Three changes of channel on silica were 0.95 eV off, against 0.57. Six conduction edges by internal photoemission were from 0.4 eV too low to 1.4 eV too high. These figures are from before hydrogen was tethered to the anions in the melt. The channel's gap, which the barrier for electrons subtracts, is unchecked, as are the density, the permittivity and the bonds.", "properties": {}}, "caveats": ["The barriers rest on the dipoles of the film's faces, which the potential and the assumed amount of hydrogen set, and the standard errors leave that out. The potential feels no long-range field, and nothing keeps a film unpolarised. So a stack's barriers are for the film's middle, between faces whose own can differ by 2 eV. An insulator that is grown on a sheet may meet it quite differently, and its screening of the sheet's gap isn't included.", "A stack has a gap if r²SCAN gives it over 0.3 eV at its one k-point. The others are averaged in, and the mean is unsound if they are the majority.", "By our own rule, a cell is partly crystallised if its cations' strongest Bragg peak is over half a perfect crystal's. Glassy ones have 0.15 to 0.4 of it, and some lie between.", "The hybrid's gaps of these glasses can miss those of real films by about 2 eV either way. Silica's is 9.9 eV against a measured 8.9 (Afanas'ev and Stesmans, 2000).", "The quick quench leaves defects in some films, such as molecules of water, or silicon with under four anions."], "this_stack": {"electron_barrier_ev": 3.185, "hole_barrier_ev": 1.768, "r2scan_gap_at_one_k_point_ev": 1.723}, "mean_of_all_stacks": {"electron_barrier_ev": 3.022, "hole_barrier_ev": 1.932, "percent_with_a_gap": 100.0}, "partly_crystallised": false, "strongest_bragg_peak_of_the_cations": 0.188, "closest_pair_across_without_hydrogen": {"atoms": "S–O", "angstrom": 2.91}, "hydrogens_on_no_anion": 0, "quench_ps": 15.6, "structure_from_learned_potential": {"lattice_angstrom": [[10.97, 0.0, 0.0], [-5.485, 9.5, 0.0], [0.0, 0.0, 25.692]], "sites_fractional": [["W", 0.143, 0.6576, 0.0577], ["S", 0.8102, 0.3242, 0.9952], ["S", 0.8087, 0.3218, 0.1172], ["W", 0.3095, 0.9895, 0.0562], ["S", 0.9759, 0.6568, 0.9971], ["S", 0.9757, 0.6564, 0.1184], ["W", 0.1426, 0.1558, 0.0561], ["S", 0.8089, 0.8206, 0.9966], ["S", 0.8085, 0.8234, 0.1178], ["W", 0.3099, 0.4895, 0.0563], ["S", 0.9753, 0.1559, 0.996], ["S", 0.9741, 0.1563, 0.1159], ["W", 0.4756, 0.8222, 0.0559], ["S", 0.1433, 0.4927, 0.9967], ["S", 0.1427, 0.489, 0.1175], ["W", 0.4765, 0.3225, 0.0562], ["S", 0.1416, 0.9887, 0.9953], ["S", 0.1437, 0.9901, 0.117], ["W", 0.642, 0.6551, 0.0568], ["S", 0.3091, 0.3225, 0.9954], ["S", 0.3101, 0.3231, 0.1166], ["W", 0.8082, 0.9882, 0.056], ["S", 0.4761, 0.6553, 0.9953], ["S", 0.475, 0.6562, 0.117], ["W", 0.6426, 0.1564, 0.0556], ["S", 0.308, 0.8217, 0.9957], ["S", 0.3111, 0.8242, 0.1175], ["W", 0.809, 0.4892, 0.0569], ["S", 0.4756, 0.1559, 0.9951], ["S", 0.4763, 0.156, 0.1169], ["W", 0.9758, 0.8228, 0.0572], ["S", 0.6434, 0.4897, 0.9956], ["S", 0.6419, 0.4887, 0.1176], ["W", 0.975, 0.3234, 0.0563], ["S", 0.6427, 0.9884, 0.9946], ["S", 0.6423, 0.9894, 0.1165], ["Mg", 0.7447, 0.3961, 0.6236], ["O", 0.1799, 0.7594, 0.5111], ["Mg", 0.7989, 0.5704, 0.4433], ["O", 0.0283, 0.0319, 0.6203], ["Mg", 0.47, 0.9841, 0.6078], ["Mg", 0.2923, 0.2078, 0.8029], ["O", 0.1007, 0.3357, 0.8923], ["O", 0.5677, 0.7745, 0.231], ["O", 0.8013, 0.3315, 0.3411], ["Mg", 0.8985, 0.5887, 0.8445], ["O", 0.6394, 0.3844, 0.6912], ["Mg", 0.7547, 0.3175, 0.5211], ["O", 0.8916, 0.4149, 0.5749], ["B", 0.9322, 0.7164, 0.6342], ["O", 0.6875, 0.5654, 0.3837], ["O", 0.8529, 0.3558, 0.7544], ["O", 0.3602, 0.3507, 0.5519], ["Mg", 0.9539, 0.1617, 0.8635], ["Mg", 0.5923, 0.0464, 0.7125], ["Mg", 0.2812, 0.8821, 0.322], ["B", 0.6702, 0.5164, 0.5373], ["O", 0.582, 0.573, 0.5294], ["Mg", 0.1814, 0.9182, 0.5476], ["Mg", 0.8231, 0.5059, 0.7253], ["Mg", 0.5743, 0.3579, 0.369], ["Mg", 0.9978, 0.1563, 0.6744], ["O", 0.653, 0.1449, 0.6384], ["Mg", 0.4297, 0.2112, 0.5414], ["O", 0.4446, 0.8945, 0.8702], ["O", 0.9249, 0.6606, 0.7726], ["Mg", 0.7099, 0.7089, 0.2534], ["O", 0.0538, 0.1337, 0.317], ["B", 0.302, 0.867, 0.7091], ["O", 0.1037, 0.1489, 0.2116], ["O", 0.2472, 0.4337, 0.2829], ["O", 0.4572, 0.045, 0.299], ["O", 0.0168, 0.4082, 0.4724], ["O", 0.2284, 0.3137, 0.4292], ["Mg", 0.7121, 0.2371, 0.8096], ["Mg", 0.3508, 0.6729, 0.6333], ["O", 0.1184, 0.1202, 0.7223], ["Mg", 0.6048, 0.7469, 0.5714], ["B", 0.9888, 0.6919, 0.2765], ["O", 0.9576, 0.9219, 0.774], ["Mg", 0.3449, 0.0783, 0.4376], ["Mg", 0.9296, 0.4254, 0.4037], ["Mg", 0.1562, 0.5185, 0.8645], ["O", 0.35, 0.5431, 0.5083], ["O", 0.0444, 0.3514, 0.7155], ["O", 0.4399, 0.3072, 0.4413], ["O", 0.803, 0.896, 0.5808], ["O", 0.3028, 0.6824, 0.4221], ["B", 0.8045, 0.8335, 0.8805], ["Mg", 0.857, 0.9791, 0.3264], ["O", 0.5213, 0.523, 0.2397], ["O", 0.7764, 0.0662, 0.6928], ["O", 0.773, 0.1358, 0.8532], ["O", 0.6043, 0.5837, 0.785], ["Mg", 0.1519, 0.5367, 0.3123], ["O", 0.064, 0.6254, 0.8831], ["O", 0.339, 0.0493, 0.5932], ["O", 0.0934, 0.4262, 0.3739], ["Mg", 0.0516, 0.3867, 0.5918], ["Mg", 0.357, 0.383, 0.6261], ["B", 0.1725, 0.4241, 0.6889], ["O", 0.541, 0.1669, 0.4007], ["O", 0.0294, 0.7733, 0.5956], ["B", 0.5099, 0.4444, 0.7916], ["Mg", 0.3127, 0.6952, 0.532], ["O", 0.9063, 0.2956, 0.2677], ["O", 0.868, 0.794, 0.6498], ["O", 0.6234, 0.6933, 0.3246], ["Mg", 0.2749, 0.6282, 0.7703], ["O", 0.035, 0.5971, 0.2772], ["Mg", 0.8267, 0.4399, 0.2764], ["Mg", 0.1, 0.843, 0.76], ["B", 0.5021, 0.3258, 0.7024], ["Mg", 0.0667, 0.2649, 0.2572], ["Mg", 0.0265, 0.6139, 0.5593], ["Mg", 0.7992, 0.7339, 0.7842], ["Mg", 0.3913, 0.3524, 0.2795], ["O", 0.8758, 0.9074, 0.2555], ["O", 0.3468, 0.6304, 0.8387], ["O", 0.4764, 0.8249, 0.5774], ["O", 0.5411, 0.1016, 0.7742], ["B", 0.6085, 0.23, 0.4463], ["B", 0.9913, 0.3977, 0.7566], ["O", 0.2373, 0.0769, 0.499], ["Mg", 0.4451, 0.6424, 0.2853], ["Mg", 0.6404, 0.9607, 0.882], ["O", 0.4331, 0.3985, 0.8366], ["Mg", 0.5025, 0.6067, 0.8514], ["O", 0.3177, 0.1435, 0.2703], ["Mg", 0.105, 0.0251, 0.2677], ["O", 0.8601, 0.7515, 0.8623], ["Mg", 0.1676, 0.3062, 0.3544], ["O", 0.0576, 0.2583, 0.5291], ["O", 0.4601, 0.3367, 0.7542], ["O", 0.8475, 0.6347, 0.2654], ["O", 0.6634, 0.7882, 0.8772], ["O", 0.0805, 0.8308, 0.2938], ["B", 0.9662, 0.2845, 0.4981], ["O", 0.841, 0.8151, 0.3691], ["Mg", 0.3821, 0.9642, 0.8127], ["B", 0.9029, 0.9074, 0.6163], ["O", 0.8026, 0.5856, 0.5175], ["O", 0.7342, 0.3591, 0.4445], ["B", 0.3855, 0.7604, 0.3807], ["B", 0.7132, 0.6887, 0.36], ["Mg", 0.015, 0.8069, 0.3714], ["B", 0.4455, 0.1602, 0.2861], ["O", 0.0821, 0.484, 0.7927], ["Mg", 0.1671, 0.7445, 0.4378], ["O", 0.444, 0.5712, 0.6001], ["Mg", 0.2246, 0.0649, 0.6533], ["O", 0.3272, 0.7178, 0.3283], ["O", 0.5521, 0.1694, 0.4932], ["O", 0.505, 0.8796, 0.3858], ["O", 0.2232, 0.0, 0.8172], ["B", 0.3547, 0.3291, 0.4107], ["O", 0.7244, 0.4074, 0.843], ["B", 0.7721, 0.1347, 0.6488], ["O", 0.9021, 0.9711, 0.8915], ["O", 0.5546, 0.2991, 0.2928], ["Mg", 0.885, 0.0893, 0.5564], ["O", 0.2184, 0.9118, 0.3923], ["O", 0.1817, 0.5904, 0.5914], ["O", 0.2803, 0.5531, 0.7013], ["Mg", 0.046, 0.9547, 0.8508], ["B", 0.4235, 0.5035, 0.5437], ["B", 0.8333, 0.2412, 0.3137], ["O", 0.1709, 0.3467, 0.6467], ["O", 0.4128, 0.8805, 0.6792], ["B", 0.0479, 0.0643, 0.7668], ["O", 0.0845, 0.1465, 0.8121], ["Mg", 0.2128, 0.485, 0.4429], ["O", 0.3939, 0.2605, 0.6683], ["O", 0.2123, 0.9132, 0.696], ["O", 0.9781, 0.6325, 0.4086], ["O", 0.8874, 0.5875, 0.6561], ["O", 0.828, 0.1829, 0.5022], ["Mg", 0.5912, 0.0581, 0.3539], ["O", 0.3785, 0.3514, 0.358], ["O", 0.8902, 0.1923, 0.6185], ["O", 0.6247, 0.3882, 0.563], ["Mg", 0.2151, 0.2416, 0.5008], ["O", 0.2765, 0.8045, 0.7585], ["O", 0.7785, 0.105, 0.3301], ["H", 0.1724, 0.1817, 0.1844], ["H", 0.4905, 0.5282, 0.2051], ["H", 0.5878, 0.8697, 0.2277], ["H", 0.8718, 0.962, 0.2269], ["H", 0.3986, 0.7915, 0.8639], ["H", 0.1179, 0.3335, 0.9286], ["H", 0.0717, 0.6624, 0.9175], ["H", 0.6503, 0.3939, 0.8663]]}, "structure_after_r2scan": {"lattice_angstrom": [[10.97, 0.0, 0.0], [-5.485, 9.5, 0.0], [0.0, 0.0, 25.692]], "sites_fractional": [["W", 0.1142, 0.647, 0.0562], ["S", 0.7818, 0.3142, 0.9935], ["S", 0.78, 0.312, 0.1161], ["W", 0.2814, 0.9797, 0.0546], ["S", 0.9475, 0.6469, 0.995], ["S", 0.9467, 0.6458, 0.1172], ["W", 0.1136, 0.146, 0.0546], ["S", 0.78, 0.8106, 0.9954], ["S", 0.78, 0.8123, 0.1169], ["W", 0.2806, 0.4802, 0.0546], ["S", 0.9466, 0.1469, 0.9942], ["S", 0.9471, 0.1464, 0.1157], ["W", 0.4473, 0.8122, 0.0548], ["S", 0.1138, 0.4824, 0.9948], ["S", 0.1144, 0.479, 0.1167], ["W", 0.4485, 0.3125, 0.0543], ["S", 0.1132, 0.9783, 0.9937], ["S", 0.1154, 0.9802, 0.1158], ["W", 0.6131, 0.645, 0.0556], ["S", 0.2812, 0.313, 0.9937], ["S", 0.2826, 0.3139, 0.1147], ["W", 0.7809, 0.9793, 0.0551], ["S", 0.4478, 0.6457, 0.9935], ["S", 0.4461, 0.6457, 0.1161], ["W", 0.6146, 0.1464, 0.0542], ["S", 0.2796, 0.8117, 0.9941], ["S", 0.2825, 0.8145, 0.1165], ["W", 0.7809, 0.4795, 0.0553], ["S", 0.4478, 0.1457, 0.993], ["S", 0.4483, 0.1463, 0.1156], ["W", 0.9474, 0.8127, 0.0558], ["S", 0.6152, 0.4804, 0.9936], ["S", 0.6136, 0.4778, 0.1161], ["W", 0.9473, 0.3134, 0.055], ["S", 0.615, 0.9787, 0.9934], ["S", 0.6137, 0.9796, 0.1157], ["Mg", 0.7519, 0.3926, 0.6241], ["O", 0.1896, 0.7575, 0.5113], ["Mg", 0.8068, 0.5721, 0.4423], ["O", 0.0411, 0.032, 0.6262], ["Mg", 0.4818, 0.9856, 0.6097], ["Mg", 0.2828, 0.2069, 0.7959], ["O", 0.1122, 0.3412, 0.8985], ["O", 0.5727, 0.7755, 0.2288], ["O", 0.8101, 0.3362, 0.3394], ["Mg", 0.9016, 0.5955, 0.8455], ["O", 0.6446, 0.3852, 0.6913], ["Mg", 0.765, 0.3243, 0.5197], ["O", 0.9002, 0.4137, 0.5752], ["B", 0.9411, 0.7168, 0.6342], ["O", 0.6953, 0.567, 0.3828], ["O", 0.8535, 0.3585, 0.7568], ["O", 0.3681, 0.3509, 0.5525], ["Mg", 0.9542, 0.1648, 0.8725], ["Mg", 0.6022, 0.0546, 0.7152], ["Mg", 0.2846, 0.8797, 0.3206], ["B", 0.6782, 0.5153, 0.5377], ["O", 0.5915, 0.5736, 0.5305], ["Mg", 0.1921, 0.9174, 0.5461], ["Mg", 0.8279, 0.5103, 0.7253], ["Mg", 0.5821, 0.3592, 0.3682], ["Mg", 0.0087, 0.1589, 0.6771], ["O", 0.664, 0.1482, 0.6404], ["Mg", 0.4396, 0.2118, 0.5408], ["O", 0.4391, 0.8963, 0.8736], ["O", 0.9259, 0.6657, 0.7731], ["Mg", 0.7166, 0.7097, 0.2525], ["O", 0.0589, 0.1353, 0.3171], ["B", 0.3087, 0.8731, 0.7112], ["O", 0.0997, 0.1468, 0.2096], ["O", 0.2537, 0.435, 0.2812], ["O", 0.4572, 0.044, 0.2973], ["O", 0.0283, 0.413, 0.4725], ["O", 0.2371, 0.3159, 0.4297], ["Mg", 0.7166, 0.2424, 0.8135], ["Mg", 0.3603, 0.6731, 0.6353], ["O", 0.1258, 0.1386, 0.7325], ["Mg", 0.6171, 0.7479, 0.5732], ["B", 0.9972, 0.6962, 0.2756], ["O", 0.9508, 0.9279, 0.7758], ["Mg", 0.3548, 0.0792, 0.4368], ["Mg", 0.9376, 0.4265, 0.403], ["Mg", 0.1565, 0.5193, 0.8664], ["O", 0.3605, 0.5458, 0.5094], ["O", 0.0458, 0.3598, 0.7151], ["O", 0.45, 0.3092, 0.4396], ["O", 0.8172, 0.9013, 0.5821], ["O", 0.3138, 0.6859, 0.421], ["B", 0.8027, 0.8345, 0.8817], ["Mg", 0.8616, 0.9814, 0.3266], ["O", 0.5282, 0.5244, 0.2383], ["O", 0.7859, 0.0704, 0.6961], ["O", 0.7757, 0.143, 0.8597], ["O", 0.6036, 0.5828, 0.7856], ["Mg", 0.1617, 0.5399, 0.3117], ["O", 0.0687, 0.6313, 0.8834], ["O", 0.3506, 0.0478, 0.5918], ["O", 0.1017, 0.4284, 0.3731], ["Mg", 0.0601, 0.3858, 0.5931], ["Mg", 0.3634, 0.383, 0.6267], ["B", 0.1775, 0.4288, 0.6907], ["O", 0.5497, 0.1669, 0.3996], ["O", 0.0393, 0.7761, 0.5957], ["B", 0.5071, 0.443, 0.7914], ["Mg", 0.3232, 0.696, 0.534], ["O", 0.912, 0.2992, 0.2653], ["O", 0.8748, 0.7919, 0.6503], ["O", 0.6316, 0.6952, 0.3235], ["Mg", 0.2747, 0.6315, 0.7722], ["O", 0.0471, 0.604, 0.2765], ["Mg", 0.8414, 0.446, 0.2748], ["Mg", 0.1009, 0.8488, 0.7602], ["B", 0.5072, 0.3252, 0.7025], ["Mg", 0.0716, 0.2663, 0.2573], ["Mg", 0.0369, 0.6141, 0.5609], ["Mg", 0.7978, 0.7371, 0.7842], ["Mg", 0.3994, 0.3555, 0.2793], ["O", 0.8796, 0.9089, 0.255], ["O", 0.3469, 0.6332, 0.8409], ["O", 0.4875, 0.8257, 0.5801], ["O", 0.5481, 0.1006, 0.7786], ["B", 0.6183, 0.2308, 0.4451], ["B", 0.9924, 0.4002, 0.7578], ["O", 0.2474, 0.0787, 0.4987], ["Mg", 0.4535, 0.6463, 0.2852], ["Mg", 0.636, 0.9607, 0.8797], ["O", 0.423, 0.3973, 0.8348], ["Mg", 0.5026, 0.6081, 0.8501], ["O", 0.3199, 0.1455, 0.2674], ["Mg", 0.1077, 0.0264, 0.2672], ["O", 0.8593, 0.7534, 0.8634], ["Mg", 0.1748, 0.3073, 0.3546], ["O", 0.0639, 0.2586, 0.5296], ["O", 0.4643, 0.3362, 0.7541], ["O", 0.8563, 0.6372, 0.2633], ["O", 0.6619, 0.791, 0.8757], ["O", 0.086, 0.8347, 0.2936], ["B", 0.9756, 0.2887, 0.498], ["O", 0.8483, 0.8173, 0.3688], ["Mg", 0.3808, 0.9676, 0.8148], ["B", 0.9147, 0.91, 0.6185], ["O", 0.8097, 0.582, 0.5168], ["O", 0.7431, 0.361, 0.443], ["B", 0.3967, 0.7632, 0.3795], ["B", 0.7208, 0.6906, 0.3593], ["Mg", 0.0227, 0.81, 0.3716], ["B", 0.4462, 0.16, 0.2847], ["O", 0.0832, 0.4829, 0.7948], ["Mg", 0.176, 0.7444, 0.4376], ["O", 0.454, 0.5716, 0.6017], ["Mg", 0.2372, 0.0622, 0.6495], ["O", 0.3364, 0.7201, 0.3272], ["O", 0.5615, 0.1717, 0.4922], ["O", 0.5185, 0.8809, 0.3835], ["O", 0.2193, 0.9998, 0.8173], ["B", 0.3632, 0.3321, 0.4102], ["O", 0.7301, 0.4126, 0.8472], ["B", 0.7822, 0.1361, 0.6512], ["O", 0.8993, 0.969, 0.8965], ["O", 0.5552, 0.2979, 0.2926], ["Mg", 0.8851, 0.0908, 0.5553], ["O", 0.2272, 0.912, 0.3919], ["O", 0.1912, 0.5897, 0.5929], ["O", 0.2853, 0.5576, 0.7037], ["Mg", 0.0452, 0.9567, 0.8539], ["B", 0.4334, 0.5046, 0.5444], ["B", 0.8385, 0.2443, 0.3114], ["O", 0.1794, 0.349, 0.6497], ["O", 0.4218, 0.8889, 0.6821], ["B", 0.0421, 0.0705, 0.7736], ["O", 0.0788, 0.1441, 0.8209], ["Mg", 0.2243, 0.4892, 0.443], ["O", 0.3982, 0.2573, 0.6686], ["O", 0.2191, 0.9196, 0.6974], ["O", 0.9865, 0.635, 0.4081], ["O", 0.8967, 0.5871, 0.6558], ["O", 0.8362, 0.1881, 0.5009], ["Mg", 0.5949, 0.0585, 0.3512], ["O", 0.3849, 0.3561, 0.3574], ["O", 0.8989, 0.1896, 0.62], ["O", 0.6323, 0.3872, 0.5636], ["Mg", 0.2222, 0.2425, 0.5011], ["O", 0.2798, 0.8089, 0.7603], ["O", 0.782, 0.1071, 0.3266], ["H", 0.184, 0.1895, 0.1891], ["H", 0.4916, 0.5331, 0.2054], ["H", 0.5963, 0.8724, 0.2287], ["H", 0.8745, 0.9642, 0.2268], ["H", 0.395, 0.7937, 0.8667], ["H", 0.1965, 0.3343, 0.8974], ["H", 0.109, 0.6999, 0.9107], ["H", 0.659, 0.397, 0.8724]]}, "definitions": "The barrier for holes is the channel's valence edge less the insulator's, and that for electrons is the insulator's conduction edge less the channel's. By our own rule, the glass's valence edge passes over one filled level for every 20 anions, which in oxides usually puts it 0.2 to 0.7 eV under the highest, and with nitrogen can put it further. Its conduction edge passes over up to as many empty levels that are spread over fewer than ten atoms.", "run_times": ["r²SCAN and HSE06 on the channel in our DFT code, 2 runs (3 to 12 atoms): 22 to 28 s each on 16 vCPUs (AMD EPYC, Intel Xeon).", "melt, quench and vibrations of the glass with PET-MAD, 6 runs (129 atoms): 2,353 to 2,825 s each on 4 vCPUs (AMD EPYC).", "r²SCAN relaxation of the glass in our DFT code, 6 runs (129 atoms): 136 to 597 s each on 16 vCPUs (AMD EPYC, Intel Xeon).", "levels of the glass in our DFT code, once with HSE06 and twice with dielectric-dependent PBE0, 6 runs (129 atoms): 251 to 660 s each on 16 vCPUs (Intel Xeon).", "melt and quench of the film with PET-MAD, 16 runs (156 atoms): 1,926 to 3,214 s each on 4 vCPUs (AMD EPYC).", "relaxation of the sheet on the film with PET-MAD and D3, 16 runs (192 atoms): 480 to 947 s each on 4 vCPUs (AMD EPYC, Intel Xeon).", "r²SCAN+rVV10 relaxation of the stack in our DFT code, 16 runs (192 atoms): 54 to 220 s each on 16 vCPUs (AMD EPYC, Intel Xeon)."]}